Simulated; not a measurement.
{"subject": "Segregation of Ag in place of Al to the Σ3 (111)[1-10] symmetric tilt boundary of IrAl (CsCl type)", "series": ["Guests in place of Al at the Σ3 (111)[1-10] symmetric tilt boundary of IrAl (CsCl type), in which the guest changes", "Ag in place of Al at the grain boundaries of IrAl (CsCl type), in which the boundary changes"], "method": "Plane-wave PAW r²SCAN, at a cutoff of 570 eV, with no spin–orbit coupling, zero-point energy or entropy. The periodic cell has 128 sites and one guest for every 0.62 nm² of the boundary, 8.5 Å from its images. Its size is fixed, and its second boundary, whose atoms are held, is 14.5 Å away. The learned potential PET-MAD proposed forms at the boundary from 24 starts. r²SCAN relaxed 2 of those forms, mostly the likeliest to be lowest. The perfect crystal, in a cell of 128 sites, was searched likewise. Throughout, the perfect crystal included, the guest replaces one Al atom. It may prefer another sort of site, which isn't compared here. A guest beside a vacancy wasn't tried, and a large one may lie lower there. Relaxations ran to 0.015 eV/Å, looser than the program's default, on 6 k-points with a Gaussian smearing of 0.25 eV. Each energy is a single point on 32 k-points, at a smearing of 0.15 eV, with a search for lower electronic states, extrapolated to no smearing. In those the program solves a few k-points and interpolates to the rest, which isn't its default, and the search's trials take a coarser mesh. The other cells' meshes are about as dense. The other methods are such single points on r²SCAN's lowest structures, scaled to their own volume of IrAl: PBEsol (330 eV, lengths × 0.9984) and RPBE (330 eV, lengths × 1.0128). Neighbours are an element's atoms up to 1.25 times as far as its nearest. A segregation energy is a form's energy less that of the guest's lowest form in the perfect crystal, so a negative one means that the boundary binds it. Whether the guest would dissolve or precipitate isn't tested.", "known_errors": "In our tests on 6 cases in conducting compounds, twice the area moved the lowest segregation energy by 0.03 eV on average (3% of the mean size, and at most 0.05 eV), and the change in the work of separation by 0.02 eV on average (2% of the mean size, and at most 0.03 eV). Harder searches on other potentials found a form over 0.05 eV lower, in the bulk or at the boundary, in 1 of 20 random cases, and on the faces in 1 of 20. The wider cells were of NiAl, RuAl and TiN, the searches were in those, ZrN and TaN, and neither had a silicide or an antisite. Perfect IrAl is barely stable against vacancies, and in r²SCAN slightly unstable. ", "lab_check": "Too few measurements could be compared to pass or fail our segregation energies in conducting compounds. Against the only one, a loosely measured free energy in NiAl, r²SCAN bound the guest too strongly, by 438% of the measured size.", "clean_boundary": {"method": "r²SCAN", "crystal": "CsCl type", "sigma": 3, "disorientation_deg": 60.0, "energy_J_m2": 1.556, "excess_volume_A": 0.63, "work_of_separation_J_m2": 3.53, "roomiest_hole_radius_A": 2.11, "roomiest_hole_radius_in_the_bulk_A": 1.67, "repeat_in_coincidence_cells": 1, "found_by": "A search of 949 trials on interatomic potentials, ranked by the learned PET-MAD, varied the grains' slide, the boundary's number of atoms and its repeat, at the crystal's composition. r²SCAN relaxed the lowest candidates, and this is the lowest of those that ended soundly, or the simplest that ties with it."}, "in_the_perfect_crystal": [{"form": "in place of Al", "r²SCAN": {"site_without_the_guest": {"neighbours": "8 Ir at a mean 2.59 Å and 6 Al at a mean 2.99 Å", "Voronoi_volume_A3": 13.4}, "guest_to_neighbours_A": {"Ir": [2.69, 2.69, 2.69, 2.69, 2.69, 2.69, 2.69, 2.69], "Al": [2.96, 2.96, 2.96, 2.96, 2.96, 2.96]}, "guest_Voronoi_volume_A3": 14.4, "largest_move_of_the_host_A": 0.09, "guest_Bader_charge_e": 0.04}}], "at_the_boundary": [{"form": "in place of Al, on the plane (the roomiest site)", "such_places_per_nm2": 6.44, "r²SCAN": {"site_without_the_guest": {"neighbours": "8 Ir at a mean 2.81 Å and 6 Al at a mean 3.13 Å", "Voronoi_volume_A3": 17.4}, "guest_to_neighbours_A": {"Ir": [2.82, 2.82, 2.82, 2.82, 2.82, 2.82, 2.97, 2.97], "Al": [3.11, 3.11, 3.11, 3.11, 3.11, 3.11]}, "guest_Voronoi_volume_A3": 17.8, "largest_move_of_the_host_A": 0.07, "guest_Bader_charge_e": 0.13, "segregation_energy_eV": -0.52}}, {"form": "in place of Al, 2.0 Å from the plane (the tightest site)", "such_places_per_nm2": 12.88, "r²SCAN": {"site_without_the_guest": {"neighbours": "7 Ir at a mean 2.61 Å and 6 Al at a mean 3.09 Å", "Voronoi_volume_A3": 15.2}, "guest_to_neighbours_A": {"Ir": [2.63, 2.63, 2.63, 2.8, 2.8, 2.8, 3.0], "Al": [2.97, 2.97, 2.98, 3.22, 3.22, 3.22, 3.62]}, "guest_Voronoi_volume_A3": 16.6, "largest_move_of_the_host_A": 0.16, "guest_Bader_charge_e": 0.04, "segregation_energy_eV": 0.33}}], "lowest_form": {"segregation_energy_eV": {"r²SCAN": -0.52, "PBEsol": -0.42, "RPBE": -0.51}, "agreement": "The methods agree on the sign. In r²SCAN, PBEsol and RPBE the boundary binds the guest. They span 0.10 eV, or 19% of the largest."}, "cohesion": {"method": "The cell is parted at the weakest cut that was found for the clean boundary (others may be as weak) by 13 Å of vacuum, with a dipole correction, and relaxed. The change in the work of separation is the guest's energy on the faces less that in its lowest form at the boundary (Rice and Wang's measure), so a positive one strengthens it and a negative one embrittles it. This is ideal brittle parting, with no plasticity, and it matters only as far as the guest gathers there. r²SCAN relaxed 2 of the potential's forms on the faces.", "lab_check": "Too few measurements could be compared to pass or fail our changes to cohesion in conducting compounds. r²SCAN had the right sign for 0 of 2 guests that mechanical tests find to strengthen NiAl's boundaries, or for 2 of 2 with the guest left where the cut finds it. No other compound was checked.", "doubts": ["Some of these results are doubtful; see the notes after them."], "with_the_guest_in_its_lowest_form_on_or_just_under_either_face": {"form": "in place of Al, 0.4 Å beyond the outermost plane of a face that ends in Al", "r²SCAN": {"site_without_the_guest": {"neighbours": "4 Ir at a mean 2.59 Å and 3 Al at a mean 2.85 Å"}, "guest_off_that_site_A": 0.38, "guest_to_neighbours_A": {"Ir": [2.79, 2.79, 2.8, 2.95], "Al": [3.05, 3.05, 3.05]}, "largest_move_of_the_host_A": 0.05, "guest_Bader_charge_e": 0.13, "change_in_work_function_eV": -0.18, "segregation_energy_eV": -0.47}, "change_in_work_of_separation_eV_per_guest": {"r²SCAN": 0.06, "PBEsol": 0.09, "RPBE": -0.2}, "at_this_coverage": {"r²SCAN": {"J_m2": 0.02, "percent_of_the_clean_work": 0.4}}, "agreement": "The methods disagree on the sign. In RPBE it lowers the work of separation of the boundary. In r²SCAN and PBEsol it raises the work of separation of the boundary. They span 0.29 eV, or 145% of the largest."}, "with_the_guest_left_where_that_cut_finds_it": "the same form", "notes_on_the_results": {"doubts": ["So its faces are metastable, and the value of a guest that disturbs them is unsure by up to about 0.3 eV."]}}, "structure": {"about": "The lowest form at the boundary, relaxed in r²SCAN, in Å, from the guest outwards. The boundary is normal to z.", "cell": [[8.467, 0.0, 0.0], [4.234, 7.333, 0.0], [0.0, 0.0, 28.918]], "atoms": "Ag 0.00 0.00 0.00; Ir 2.17 1.26 -1.28; Ir 2.18 1.25 1.28; Ir -2.18 1.26 1.28; Ir 0.00 -2.51 -1.28; Ir 0.00 -2.51 1.28; Ir -2.18 1.26 -1.28; Ir 0.00 0.00 2.97; Ir 0.00 0.00 -2.97; Al 2.10 -1.22 -1.94; Al 0.00 2.43 1.94; Al 0.00 2.43 -1.94; Al 2.10 -1.22 1.94; Al -2.10 -1.22 1.94; Al -2.11 -1.21 -1.94; Al -4.23 -0.04 0.00; Al -2.15 -3.64 0.00; Al 2.12 1.22 -3.79; Al 2.12 1.22 3.79; Al -2.12 1.22 3.79; Al 0.00 -2.45 -3.79; Al 0.00 -2.45 3.79; Al -2.12 1.22 -3.79; Ir -4.23 -2.45 1.31; Ir -4.23 -2.44 -1.31; Ir -4.23 -0.01 2.98; Ir -2.12 -3.66 2.98; Ir -2.13 -3.66 -2.98; Ir -4.24 -0.01 -2.98; Ir 2.11 -1.22 -4.66; Ir 0.00 2.44 4.66; Ir 0.00 2.44 -4.66; Ir 2.11 -1.22 4.66; Ir -2.12 -1.22 4.66; Ir -2.12 -1.22 -4.66; Al 4.23 2.44 -1.98; Al 4.23 2.44 1.98; Al 0.00 0.00 -5.49; Al 0.00 0.00 5.49; Al -4.24 -2.45 3.79; Al -4.24 -2.45 -3.79; Ir 4.23 2.44 -4.67; Ir 4.23 2.44 4.67; Ir 2.11 1.22 -6.38; Ir 2.11 1.22 6.38; Ir -2.12 1.22 6.38; Ir 0.00 -2.45 -6.38; Ir 0.00 -2.45 6.38; Ir -2.12 1.22 -6.38; Al 4.23 0.00 -5.49; Al 2.11 3.67 -5.49; Al 2.11 3.66 5.49; Al 4.23 0.00 5.49; Al -6.31 -3.64 0.00; Al 2.11 -1.22 -7.23; Al 0.00 2.44 7.23; Al 0.00 2.44 -7.23; Al 2.11 -1.22 7.23; Al -2.12 -1.22 7.23; Al -2.12 -1.22 -7.23; Ir -6.35 -3.66 2.98; Ir -6.35 -3.66 -2.98; Ir -4.24 -2.45 6.38; Ir -4.24 -2.45 -6.38; Ir 0.00 0.00 -8.08; Ir 0.00 0.00 8.08; Al 4.23 2.44 -7.23; Al 4.23 2.44 7.23; Ir 4.23 0.00 -8.09; Ir 2.11 3.66 -8.08; Ir 2.11 3.66 8.09; Ir 4.23 0.00 8.09; Al 6.35 3.67 -5.49; Al 6.35 3.66 5.49; Al 2.11 1.22 -8.97; Al 2.11 1.22 8.97; Al 0.00 -2.45 -8.97; Al -2.12 1.22 8.97; Al -2.12 1.22 -8.97; Al 0.00 -2.45 8.97; Ir 2.11 -1.22 -9.80; Ir 0.00 2.44 9.80; Ir -0.01 2.44 -9.80; Ir 2.11 -1.23 9.80; Ir -2.12 -1.23 9.80; Ir -2.12 -1.22 -9.80; Al -4.24 -2.45 8.97; Al -4.24 -2.45 -8.97; Al -0.01 0.00 -10.67; Al 0.00 0.00 10.68; Ir 6.35 3.66 -8.09; Ir 6.35 3.66 8.09; Ir 4.23 2.44 -9.80; Ir 4.23 2.44 9.80; Al 2.11 3.66 -10.68; Al 4.23 0.00 -10.68; Al 2.11 3.66 10.68; Al 4.23 0.00 10.68; Ir 2.11 1.22 -11.49; Ir 2.11 1.22 11.49; Ir -0.01 -2.45 -11.49; Ir -2.12 1.22 -11.49; Ir -2.12 1.22 11.49; Ir -0.01 -2.45 11.49; Ir -4.24 -2.45 -11.49; Ir -4.24 -2.45 11.49; Al -0.01 2.44 12.50; Al 2.11 -1.23 12.50; Al -0.01 2.44 -12.50; Al 2.11 -1.23 -12.50; Al -2.12 -1.23 12.50; Al -2.12 -1.23 -12.50; Al 6.35 3.66 -10.68; Al 6.35 3.66 10.68; Ir -0.01 0.00 -13.17; Ir -0.01 0.00 13.17; Al 4.23 2.44 12.50; Al 4.23 2.44 -12.50; Ir 2.11 3.66 -13.17; Ir 4.23 0.00 -13.17; Ir 2.11 3.66 13.17; Ir 4.23 0.00 13.17; Al 2.11 1.22 -14.46; Al -2.12 1.22 -14.46; Al -0.01 -2.45 -14.46; Ir 6.34 3.66 -13.17; Ir 6.34 3.66 13.17; Al -4.24 -2.45 -14.46"}, "run_times": ["relaxations with the learned potential PET-MAD, which propose the guest's sites, 3 runs (128 atoms): 62 to 130 s each on 16 vCPUs (AMD EPYC).", "r²SCAN relaxation, 6 runs (128 atoms): 139 to 909 s each on 8 vCPUs (AMD EPYC, Intel Xeon).", "r²SCAN single point, with a search for lower electronic states, in the DFT code, 2 runs (128 atoms): 34 to 38 s each on one H200.", "r²SCAN single point, with a search for lower electronic states, in the DFT code, 3 runs (128 atoms): 495 to 648 s each on 16 vCPUs (AMD EPYC, AMD EPYC 9755, Intel Xeon).", "PBEsol stresses of the perfect crystal, for its lattice, in the DFT code (2 atoms): 8 s on 16 vCPUs (AMD EPYC).", "PBEsol single point, with a search for lower electronic states, in the DFT code (128 atoms): 132 s on 16 vCPUs (Intel Xeon).", "PBEsol single point, with a search for lower electronic states, in the DFT code, 2 runs (128 atoms): 16 to 23 s each on one H200.", "RPBE stresses of the perfect crystal, for its lattice, in the DFT code (2 atoms): 8 s on 16 vCPUs (AMD EPYC).", "RPBE single point, with a search for lower electronic states, in the DFT code (128 atoms): 74 s on 16 vCPUs (AMD EPYC).", "RPBE single point, with a search for lower electronic states, in the DFT code, 2 runs (128 atoms): 22 to 29 s each on one H200.", "PBEsol single point, with a search for lower electronic states, in the DFT code, 3 runs (128 atoms): 19 to 26 s each on one H100.", "RPBE single point, with a search for lower electronic states, in the DFT code, 3 runs (128 atoms): 17 to 28 s each on one H100.", "r²SCAN relaxation, 3 runs (128 atoms): 13 to 17 s each on one H100.", "r²SCAN relaxation, 2 runs (128 atoms): 427 to 467 s each on 16 vCPUs (AMD EPYC 9755, Intel Xeon).", "r²SCAN single point, with a search for lower electronic states, in the DFT code, 2 runs (128 atoms): 57 to 76 s each on one H100."]}